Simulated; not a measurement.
{"formula": "Mg2ZnO3", "space_group": "P-3m1", "property": "dielectric response", "method": {"name": "r²SCAN perturbation theory, at 0 K", "program": "dft", "known_error": "In our tests against measurements, in r²SCAN, electronic permittivities of main-group and closed-shell compounds were typically 4% too high (65 crystals), and static ones under 20 were 4% off (85, mostly measured at room temperature)."}, "notes": ["The indices and the reflectance, at normal incidence, hold well below the gap and above the vibrations, and the polarisability is by Clausius and Mossotti's relation. A single permittivity is a mean over directions, and the single index and the reflectance follow from the mean electronic permittivity. The principal indices are listed lowest first, and the birefringence is their spread.", "Tensors have x along a and y in the plane of a and b, and a Born tensor is that of the atom at its site's listed position, with a row for each direction of the field. An element's sites are numbered in the structure's order.", "The listed frequencies are harmonic, at Γ and transverse, with each degenerate set given once. Stability away from Γ wasn't calculated.", "The remaining notes are on the crystal's structure and ground state.", "The gap in r²SCAN is typically 20 to 30% too narrow, by our tests."], "caution": "The crystal's structure or ground state is in some doubt; see the notes after the results.", "structure": {"cell": {"a": 2.991, "c": 7.307}, "sites": [["Mg", "2d", "1/3", "2/3", 0.3341], ["Zn", "1a", 0, 0, 0], ["O", "1b", 0, 0, 0.5], ["O", "2d", "1/3", "2/3", 0.8283]], "relaxed_in": "r²SCAN", "starting_structure": "a calculated one from the Materials Project"}, "values": {"static_permittivity": 13.5, "electronic_permittivity": 3.46, "ionic_permittivity": 10.1, "refractive_index": 1.86, "principal_refractive_indices": [1.847, 1.865, 1.865], "birefringence": 0.018, "reflectance_below_the_gap": 0.09, "electronic_polarisability_Å3_per_formula_unit": 6.09, "static_permittivity_tensor": [[14.2, 0, 0], [0, 14.2, 0], [0, 0, 12.3]], "electronic_permittivity_tensor": [[3.48, 0, 0], [0, 3.48, 0], [0, 0, 3.41]], "born_charges_e": [{"site": "Mg", "mean": 2.07, "tensor": [[2.0, 0, 0], [0, 2.0, 0], [0, 0, 2.2]]}, {"site": "Zn", "mean": 2.19, "tensor": [[2.35, 0, 0], [0, 2.35, 0], [0, 0, 1.86]]}, {"site": "O1", "mean": -2.07, "tensor": [[-2.0, 0, 0], [0, -2.0, 0], [0, 0, -2.22]]}, {"site": "O2", "mean": -2.12, "tensor": [[-2.17, 0, 0], [0, -2.17, 0], [0, 0, -2.02]]}], "infrared_active_frequencies_cm-1": [142, 293, 327, 376, 384, 595], "permittivity_that_each_adds": [1.87, 1.03, 2.15, 1.89, 3.12, 0.04], "other_optical_frequencies_cm-1": [199, 346, 411, 635], "highest_polar_longitudinal_frequency_cm-1": 689}, "ground_state": {"method": "r²SCAN", "program": "dft", "energy_above_hull_meV_per_atom": 34, "magnetic_order": "none"}, "notes_on_the_results": {"notes": ["Of the 10.1 that the ions add to the mean permittivity, 3.12 comes from the vibration at 384 cm⁻¹ (kinetic energy 64% O and 36% Mg), 2.15 from that at 327 cm⁻¹ (90% O) and 1.89 from that at 376 cm⁻¹ (54% Mg and 44% O). The lowest vibration that adds 0.1 or more is at 142 cm⁻¹ (58% Zn, 27% Mg and 15% O), and adds 1.87. The polar vibrations' mean frequency, weighted by what each adds and taken over inverse squares, is 252 cm⁻¹.", "The lowest optical vibration's kinetic energy is 58% Zn, 27% Mg and 15% O, and the highest one's 58% O and 42% Mg.", "The structure's symmetry forbids piezoelectricity.", "The remaining notes are on the crystal's structure and ground state.", "Learned potentials relaxed some other structures of this formula and put them higher, and DFT didn't calculate them, so one may still be lower."]}, "run_times": {"this_property": ["r²SCAN DFPT Γ-point phonons, permittivity and Born charges with their ground state (6 atoms, 243 k-points, further k-points of its own for the field's response): 12 s on 4 vCPUs (AMD EPYC 9R45)."]}}